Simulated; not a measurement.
{"material": "ScSi on Cd₂SeTe(110)", "family": "semiconductors under one contact", "design": {"semiconductor": "Cd2SeTe", "face": "(110)", "contact": "ScSi"}, "name": "ScSi on Cd₂SeTe(110)", "semiconductor": "Cd2SeTe", "semiconductor_face": "(110)", "contact": "ScSi", "contact_structure": "CrB type", "contact_space_group": "Cmcm", "spin": "none, so any magnetic order is left out", "terminating_element": null, "segregated_element": null, "method": "Periodic cells of alternating semiconductor and contact, each with two interfaces and its own orientation of the contact, which takes the strain. The learned potential PET-MAD chose each cell's endings and arrangement. Our DFT code then relaxed all but the semiconductor's middle in r²SCAN (PAW, 480 eV). A barrier joins r²SCAN's Fermi level to the bulk's HSE06 band edges through the electrostatic potential in that middle, with spin–orbit coupling in the valence edge. It and the interface energy are means of the cell's two interfaces. The interface energy is against the bulk semiconductor and the strained contact, whose strain energy is the learned potential's, at the chemical potentials given, which are in the middle of any range that is left free, and against the pure element for any added atoms. That with no reservoir has each cell at the potentials that favour it least, of those that the two crystals allow with the difference between the two mixed elements held as given. A relaxation has settled once its forces are under 0.12 eV/Å and the next step promises under 0.03 eV, or once they are under 0.35 eV/Å and two steps have gained under 0.03 eV.", "check_against_measurements": {"summary": "The calculated electron barriers were compared with 84 published values, for cleanly laid metals and a few silicides on 16 semiconductors, and their difference between two semiconductors under one contact was 0.42 eV off (root mean square), or 0.38 eV without two partly finished cases. Diamond, SiC, GaN and ZnO were then set aside, as their barriers had been 0.6 to 1.2 eV off in separate checks of changing the contact, and on the other eleven it was 0.30 eV off, against 0.58 eV for predicting none, with barriers that were 0.16 eV too low on average, and nearly 0.4 eV on ZnS, ZnTe and CdTe. The difference between two contacts on one III–V crystal was worse than predicting none, and so was that between two nitrides or other such compounds on Si or Ge. On Ge, counting a later comparison, six of the seven contacts that were calculated under 0.35 eV measure 0.49 to 0.60. The ordered alloys, InAs, GaSb, AlSb, AlP, BP, BAs, BeTe, CdSe, the polar faces of CdS, compound contacts on any of these but Si and Ge, hole barriers, interface energies and the effect of changing the face are unchecked.", "properties": {"electron barrier": {"bar": "missed, with an error in a change of 0.42 eV, against a bar of 0.40 and 1.50 for predicting no change, once two partly finished cases are counted", "least_change_taken_as_resolved": "0.45 eV"}}, "failed": {"a barrier's change between two contacts on one III–V crystal": "an error in a change of 0.22 eV, against a bar of 0.40 and 0.17 for predicting no change", "a barrier's change between two nitrides or other such compounds on Si or Ge": "an error in a change of 0.36 eV, against a bar of 0.40 and 0.26 for predicting no change"}}, "notes": ["every interface is clean and at 0 K; the search lets the outer 3 to 4 Å of each crystal mix, which for a reactive metal can take up most or all of the contact, as that may be only 11 Å thick", "the search is short and can miss the lowest arrangement, and the barriers have no image lowering or band bending", "the k-mesh is shifted to leave out the zone's centre, so states at a band's very edge aren't sampled; a negative barrier means that the Fermi level lies in the band, and its size is rough", "VASP supplied the band edges' small steps from the k-mesh to the true extrema, and the spin–orbit shift", "the two mixed elements' chemical potentials differ as the energies of formation of CdSe and CdTe do, or as nearly as the contact allows", "Cd₂SeTe is an ordered crystal, which stands for the alloy with equal parts", "a parent compound's calculated gap is 0.2 to 0.4 eV too narrow, so this crystal's is probably narrower than the real alloy's"], "caution": "Some of these results are doubtful; see the notes after them.", "electron_barrier_eV": 0.09, "hole_barrier_eV": 1.0, "hse06_band_gap_eV": 1.1, "interface_energy_J_per_m2": -0.52, "interface_energy_with_no_reservoir_J_per_m2": 0.65, "values_are": "means over the cells", "cells_without_a_result": 0, "barrier_standard_error_eV": 0.2, "barrier_standard_error_is": "from the difference between a cell's two interfaces", "chemical_potentials_against_the_elements_eV": {"Cd": -0.55, "Se": -0.95, "Te": -0.55, "Sc": -0.89, "Si": -0.89}, "cells": [{"contact_face": "(110)", "contact_strains_percent": [0.1, -3.0], "area_angstrom2": 56.9, "formula": "Cd20Sc24Se16Si18Te10", "electron_barrier_eV": 0.23, "hole_barrier_eV": 0.86, "interface_energy_J_per_m2": -0.62, "rough_electron_barriers_at_the_semiconductors_upper_and_lower_faces_from_the_field_in_its_middle_eV": [-0.12, 0.59], "k_mesh": [4, 4, 1], "largest_force_eV_per_angstrom": 0.044, "relaxation_settled": true, "thickest_mixed_layer_angstrom": 0.0, "contact_atoms": 42, "contact_atoms_over_3.6_angstrom_from_the_semiconductors": 30, "structure_from_the_learned_potential": {"lattice_angstrom": [[0.0, 6.324, 0.0], [-9.002, 0.0, 0.0], [3.461, -1.992, 38.315]], "species": ["Si", "Si", "Si", "Si", "Si", "Si", "Sc", "Sc", "Sc", "Sc", "Sc", "Sc", "Se", "Se", "Se", "Se", "Te", "Te", "Cd", "Cd", "Se", "Cd", "Se", "Cd", "Cd", "Te", "Cd", "Te", "Se", "Cd", "Se", "Cd", "Cd", "Te", "Cd", "Te", "Se", "Cd", "Se", "Cd", "Cd", "Te", "Cd", "Te", "Se", "Cd", "Se", "Cd", "Cd", "Te", "Te", "Cd", "Se", "Cd", "Se", "Cd", "Se", "Se", "Sc", "Sc", "Sc", "Sc", "Sc", "Sc", "Si", "Si", "Si", "Si", "Si", "Si", "Sc", "Sc", "Sc", "Sc", "Sc", "Sc", "Si", "Si", "Si", "Si", "Si", "Si", "Sc", "Sc", "Sc", "Sc", "Sc", "Sc"], "cartesian_positions_angstrom": [[-6.442, 4.503, -15.559], [-0.424, 2.371, -15.552], [-3.449, 0.271, -15.55], [-4.141, 4.399, -14.85], [-1.157, 0.177, -14.833], [-7.109, 2.323, -14.833], [-2.657, 2.372, -13.958], [-8.678, 4.486, -13.96], [-5.711, 0.269, -13.949], [-8.682, 1.366, -12.815], [-2.807, 5.467, -12.671], [-5.629, 3.535, -12.596], [-4.198, 1.352, -12.127], [-1.119, 3.416, -12.04], [-7.299, 5.605, -12.02], [-4.157, 4.469, -10.712], [-6.79, 1.74, -9.298], [-2.222, 1.564, -9.116], [-4.562, 0.043, -8.814], [-8.94, 0.282, -8.316], [-4.513, 4.726, -6.699], [-6.686, 3.176, -6.871], [0.025, 4.619, -6.644], [-2.303, 3.19, -6.851], [-4.501, 6.213, -4.5], [-6.751, 1.58, -4.5], [0.0, 6.213, -4.5], [-2.25, 1.58, -4.5], [-4.501, 4.744, -2.25], [-6.751, 3.273, -2.25], [0.0, 4.744, -2.25], [-2.25, 3.273, -2.25], [-4.501, 6.213, 0.0], [-6.751, 1.58, 0.0], [0.0, 6.213, 0.0], [-2.25, 1.58, 0.0], [-4.501, 4.744, 2.25], [-6.751, 3.273, 2.25], [0.0, 4.744, 2.25], [-2.25, 3.273, 2.25], [-4.501, 6.213, 4.5], [-6.751, 1.58, 4.5], [0.0, 6.213, 4.5], [-2.25, 1.58, 4.5], [-4.533, 4.846, 6.82], [-6.669, 3.247, 6.751], [0.002, 4.638, 6.693], [-2.36, 3.316, 6.704], [-0.055, 0.094, 8.596], [-2.281, 1.669, 8.986], [-6.715, 1.548, 9.024], [-4.414, 6.122, 9.25], [-4.194, 4.188, 11.105], [-7.891, 2.908, 11.207], [-0.934, 5.688, 11.444], [-1.817, 2.785, 11.577], [-6.975, 5.466, 12.465], [-4.272, 1.182, 12.533], [-2.872, 5.369, 13.102], [-8.788, 0.963, 13.223], [-5.661, 3.326, 13.259], [-8.893, 4.209, 13.977], [-2.791, 2.191, 14.454], [-5.747, 0.13, 14.498], [-7.365, 2.301, 15.258], [-1.362, 0.148, 15.287], [-4.297, 4.407, 15.337], [-1.959, 4.279, 15.909], [-8.061, 0.033, 15.907], [-5.036, 2.225, 16.01], [-3.555, 0.166, 17.015], [-0.558, 2.244, 16.973], [-6.588, 4.368, 16.993], [-0.625, 5.475, 18.011], [-6.64, 1.252, 17.996], [-3.586, 3.388, 18.01], [-8.169, 3.448, 19.061], [-5.17, 5.563, 19.067], [-2.157, 1.352, 19.074], [-5.836, 3.335, 19.653], [-2.839, 5.451, 19.665], [-8.836, 1.222, 19.661], [-4.384, 1.315, 20.716], [-1.384, 3.421, 20.722], [-7.391, 5.519, 20.718], [-1.44, 0.32, 21.738], [-7.436, 2.42, 21.735], [-4.444, 4.54, 21.744]]}, "structure_relaxed_in_r2scan": {"lattice_angstrom": [[0.0, 6.324, 0.0], [-9.002, 0.0, 0.0], [3.447, -1.991, 38.338]], "species": ["Si", "Si", "Si", "Si", "Si", "Si", "Sc", "Sc", "Sc", "Sc", "Sc", "Sc", "Se", "Se", "Se", "Se", "Te", "Te", "Cd", "Cd", "Se", "Cd", "Se", "Cd", "Cd", "Te", "Cd", "Te", "Se", "Cd", "Se", "Cd", "Cd", "Te", "Cd", "Te", "Se", "Cd", "Se", "Cd", "Cd", "Te", "Cd", "Te", "Se", "Cd", "Se", "Cd", "Cd", "Te", "Te", "Cd", "Se", "Cd", "Se", "Cd", "Se", "Se", "Sc", "Sc", "Sc", "Sc", "Sc", "Sc", "Si", "Si", "Si", "Si", "Si", "Si", "Sc", "Sc", "Sc", "Sc", "Sc", "Sc", "Si", "Si", "Si", "Si", "Si", "Si", "Sc", "Sc", "Sc", "Sc", "Sc", "Sc"], "cartesian_positions_angstrom": [[-6.443, 4.505, -15.556], [-0.426, 2.38, -15.559], [-3.454, 0.275, -15.559], [-4.124, 4.392, -14.878], [-1.145, 0.163, -14.864], [-7.091, 2.305, -14.864], [-2.654, 2.361, -13.97], [-8.669, 4.476, -13.968], [-5.693, 0.253, -13.949], [-8.694, 1.368, -12.884], [-2.798, 5.47, -12.7], [-5.638, 3.546, -12.642], [-4.2, 1.364, -12.124], [-1.096, 3.406, -12.029], [-7.334, 5.624, -12.005], [-4.173, 4.498, -10.75], [-6.785, 1.739, -9.278], [-2.238, 1.56, -9.092], [-4.573, 0.038, -8.802], [-8.942, 0.286, -8.306], [-4.51, 4.718, -6.683], [-6.681, 3.186, -6.866], [0.031, 4.626, -6.634], [-2.292, 3.218, -6.852], [-4.501, 6.213, -4.5], [-6.751, 1.58, -4.5], [0.0, 6.213, -4.5], [-2.25, 1.58, -4.5], [-4.501, 4.744, -2.25], [-6.751, 3.273, -2.25], [0.0, 4.744, -2.25], [-2.25, 3.273, -2.25], [-4.501, 6.213, 0.0], [-6.751, 1.58, 0.0], [0.0, 6.213, 0.0], [-2.25, 1.58, 0.0], [-4.501, 4.744, 2.25], [-6.751, 3.273, 2.25], [0.0, 4.744, 2.25], [-2.25, 3.273, 2.25], [-4.501, 6.213, 4.5], [-6.751, 1.58, 4.5], [0.0, 6.213, 4.5], [-2.25, 1.58, 4.5], [-4.52, 4.852, 6.815], [-6.652, 3.261, 6.747], [0.009, 4.633, 6.683], [-2.36, 3.322, 6.71], [-0.042, 0.079, 8.6], [-2.256, 1.68, 8.991], [-6.682, 1.523, 8.983], [-4.38, 6.117, 9.28], [-4.201, 4.189, 11.099], [-7.872, 2.883, 11.17], [-0.912, 5.684, 11.46], [-1.796, 2.773, 11.635], [-6.949, 5.482, 12.458], [-4.258, 1.196, 12.512], [-2.865, 5.359, 13.125], [-8.775, 0.962, 13.26], [-5.696, 3.302, 13.268], [-8.896, 4.217, 13.975], [-2.799, 2.193, 14.45], [-5.748, 0.15, 14.476], [-7.378, 2.303, 15.262], [-1.376, 0.144, 15.288], [-4.323, 4.403, 15.346], [-1.96, 4.27, 15.91], [-8.058, 0.031, 15.912], [-5.027, 2.214, 16.007], [-3.548, 0.149, 17.017], [-0.565, 2.222, 16.976], [-6.583, 4.347, 16.995], [-0.638, 5.492, 18.02], [-6.656, 1.27, 18.007], [-3.604, 3.4, 18.017], [-8.184, 3.456, 19.051], [-5.187, 5.568, 19.064], [-2.173, 1.356, 19.067], [-5.841, 3.333, 19.671], [-2.842, 5.448, 19.682], [-8.839, 1.224, 19.675], [-4.382, 1.304, 20.717], [-1.388, 3.407, 20.725], [-7.394, 5.509, 20.719], [-1.447, 0.341, 21.734], [-7.458, 2.44, 21.737], [-4.465, 4.553, 21.745]]}}, {"contact_face": "(010)", "contact_strains_percent": [0.1, -2.8], "area_angstrom2": 85.4, "formula": "Cd34Sc35Se20Si24Te18", "electron_barrier_eV": -0.05, "hole_barrier_eV": 1.15, "interface_energy_J_per_m2": -0.42, "rough_electron_barriers_at_the_semiconductors_upper_and_lower_faces_from_the_field_in_its_middle_eV": [0.14, -0.25], "k_mesh": [4, 2, 1], "largest_force_eV_per_angstrom": 0.08, "relaxation_settled": true, "thickest_mixed_layer_angstrom": 0.0, "contact_atoms": 59, "contact_atoms_over_3.6_angstrom_from_the_semiconductors": 38, "structure_from_the_learned_potential": {"lattice_angstrom": [[4.501, 6.324, 0.0], [-9.002, 6.324, 0.0], [-2.791, -1.258, 38.856]], "species": ["Si", "Si", "Si", "Si", "Si", "Si", "Sc", "Sc", "Sc", "Sc", "Sc", "Sc", "Sc", "Sc", "Sc", "Sc", "Sc", "Se", "Se", "Se", "Se", "Se", "Cd", "Cd", "Cd", "Te", "Cd", "Te", "Te", "Cd", "Cd", "Se", "Cd", "Se", "Cd", "Se", "Cd", "Cd", "Te", "Cd", "Te", "Cd", "Te", "Se", "Cd", "Se", "Cd", "Se", "Cd", "Cd", "Te", "Cd", "Te", "Cd", "Te", "Se", "Cd", "Se", "Cd", "Se", "Cd", "Cd", "Te", "Cd", "Te", "Cd", "Te", "Se", "Cd", "Se", "Cd", "Se", "Cd", "Cd", "Te", "Cd", "Te", "Te", "Cd", "Cd", "Cd", "Cd", "Se", "Cd", "Te", "Te", "Te", "Se", "Se", "Sc", "Sc", "Sc", "Sc", "Sc", "Sc", "Sc", "Sc", "Sc", "Sc", "Sc", "Sc", "Si", "Si", "Si", "Si", "Si", "Si", "Si", "Si", "Si", "Si", "Si", "Si", "Sc", "Sc", "Sc", "Sc", "Sc", "Sc", "Sc", "Sc", "Sc", "Sc", "Sc", "Sc", "Si", "Si", "Si", "Si", "Si", "Si"], "cartesian_positions_angstrom": [[-4.811, 4.803, -15.804], [-5.561, 10.063, -15.699], [-7.796, 6.904, -15.702], [0.44, 5.844, -15.664], [-2.564, 7.955, -15.668], [-1.817, 2.697, -15.654], [3.074, 6.38, -15.176], [-2.923, 10.596, -15.156], [0.055, 8.498, -15.133], [-5.186, 7.428, -15.127], [-2.189, 5.316, -15.1], [0.814, 3.204, -15.047], [-7.734, 6.864, -13.004], [-5.541, 10.108, -12.987], [-2.564, 7.953, -12.903], [0.493, 5.876, -12.88], [-1.951, 2.689, -12.833], [3.153, 6.444, -12.542], [0.01, 8.45, -12.471], [-2.917, 10.599, -12.478], [-5.182, 7.499, -12.454], [-2.113, 5.34, -12.432], [0.732, 3.125, -11.406], [2.249, 5.202, -10.15], [-4.345, 10.016, -9.917], [-1.784, 2.654, -9.651], [-0.465, 5.413, -9.46], [-2.308, 7.964, -9.323], [-6.919, 7.868, -9.077], [-0.32, 0.153, -8.654], [-4.531, 6.56, -8.42], [-4.493, 4.627, -6.697], [-2.249, 9.477, -6.819], [-4.518, 10.981, -6.641], [2.146, 3.253, -6.758], [0.008, 4.848, -6.77], [-2.138, 3.262, -6.766], [-4.501, 6.213, -4.5], [-2.25, 7.905, -4.5], [-4.501, 12.537, -4.5], [-6.751, 7.905, -4.5], [0.0, 6.213, -4.5], [2.25, 7.905, -4.5], [-4.501, 4.744, -2.25], [-2.25, 9.598, -2.25], [-4.501, 11.068, -2.25], [2.25, 3.273, -2.25], [0.0, 4.744, -2.25], [-2.25, 3.273, -2.25], [-4.501, 6.213, 0.0], [-2.25, 7.905, 0.0], [-4.501, 12.537, 0.0], [-6.751, 7.905, 0.0], [0.0, 6.213, 0.0], [2.25, 7.905, 0.0], [-4.501, 4.744, 2.25], [-2.25, 9.598, 2.25], [-4.501, 11.068, 2.25], [2.25, 3.273, 2.25], [0.0, 4.744, 2.25], [-2.25, 3.273, 2.25], [-4.501, 6.213, 4.5], [-2.25, 7.905, 4.5], [-4.501, 12.537, 4.5], [-6.751, 7.905, 4.5], [0.0, 6.213, 4.5], [2.25, 7.905, 4.5], [-4.479, 4.715, 6.699], [-2.306, 9.643, 6.724], [-4.581, 11.086, 6.814], [2.231, 3.186, 6.796], [0.033, 4.785, 6.755], [-2.198, 3.274, 6.732], [-0.022, 6.618, 8.725], [-6.783, 7.534, 8.982], [-4.36, 6.018, 9.091], [-2.137, 1.731, 9.135], [-2.352, 8.165, 9.149], [-4.697, 12.195, 9.343], [-6.385, 9.902, 10.353], [-2.396, 4.29, 10.37], [-0.822, 10.046, 10.667], [0.194, 4.942, 10.804], [3.033, 5.717, 12.096], [-5.339, 6.74, 12.916], [-0.076, 7.834, 12.926], [0.67, 2.39, 13.007], [-3.098, 9.864, 13.234], [-2.387, 4.583, 13.351], [0.24, 5.104, 13.654], [-5.674, 9.428, 13.862], [-1.954, 1.956, 13.899], [-7.998, 6.081, 13.905], [-2.72, 7.243, 13.904], [-5.002, 4.116, 13.918], [2.897, 5.655, 15.929], [-0.09, 7.761, 15.966], [-5.352, 6.713, 15.98], [0.658, 2.477, 15.974], [-3.104, 9.87, 16.0], [-2.355, 4.595, 16.041], [0.275, 5.124, 16.512], [-5.724, 9.344, 16.557], [-1.972, 1.96, 16.58], [-7.975, 6.176, 16.58], [-2.722, 7.236, 16.583], [-4.978, 4.074, 16.595], [1.768, 4.077, 18.13], [-0.476, 0.905, 18.161], [-1.209, 6.173, 18.154], [-3.475, 3.009, 18.18], [-4.229, 8.287, 18.161], [-6.476, 5.127, 18.172], [-0.847, 3.541, 18.805], [1.403, 6.7, 18.796], [-3.844, 5.653, 18.818], [-1.598, 8.806, 18.799], [-6.853, 7.765, 18.797], [-4.611, 10.922, 18.781], [1.766, 4.071, 20.914], [-0.481, 0.914, 20.931], [-1.224, 6.17, 20.934], [-3.473, 3.014, 20.952], [-4.229, 8.271, 20.919], [-6.464, 5.128, 20.924], [-0.861, 3.535, 21.578], [1.402, 6.716, 21.576], [-3.846, 5.643, 21.59], [-1.589, 8.805, 21.558], [-6.852, 7.757, 21.566], [-4.604, 10.925, 21.53]]}, "structure_relaxed_in_r2scan": {"lattice_angstrom": [[4.501, 6.324, 0.0], [-9.002, 6.324, 0.0], [-2.805, -1.265, 38.839]], "species": ["Si", "Si", "Si", "Si", "Si", "Si", "Sc", "Sc", "Sc", "Sc", "Sc", "Sc", "Sc", "Sc", "Sc", "Sc", "Sc", "Se", "Se", "Se", "Se", "Se", "Cd", "Cd", "Cd", "Te", "Cd", "Te", "Te", "Cd", "Cd", "Se", "Cd", "Se", "Cd", "Se", "Cd", "Cd", "Te", "Cd", "Te", "Cd", "Te", "Se", "Cd", "Se", "Cd", "Se", "Cd", "Cd", "Te", "Cd", "Te", "Cd", "Te", "Se", "Cd", "Se", "Cd", "Se", "Cd", "Cd", "Te", "Cd", "Te", "Cd", "Te", "Se", "Cd", "Se", "Cd", "Se", "Cd", "Cd", "Te", "Cd", "Te", "Te", "Cd", "Cd", "Cd", "Cd", "Se", "Cd", "Te", "Te", "Te", "Se", "Se", "Sc", "Sc", "Sc", "Sc", "Sc", "Sc", "Sc", "Sc", "Sc", "Sc", "Sc", "Sc", "Si", "Si", "Si", "Si", "Si", "Si", "Si", "Si", "Si", "Si", "Si", "Si", "Sc", "Sc", "Sc", "Sc", "Sc", "Sc", "Sc", "Sc", "Sc", "Sc", "Sc", "Sc", "Si", "Si", "Si", "Si", "Si", "Si"], "cartesian_positions_angstrom": [[-4.8, 4.81, -15.772], [-5.55, 10.072, -15.69], [-7.777, 6.902, -15.684], [0.453, 5.849, -15.651], [-2.554, 7.965, -15.645], [-1.82, 2.713, -15.626], [3.088, 6.393, -15.181], [-2.91, 10.603, -15.169], [0.061, 8.508, -15.142], [-5.178, 7.436, -15.144], [-2.183, 5.331, -15.124], [0.826, 3.199, -15.082], [-7.72, 6.826, -12.994], [-5.478, 10.153, -12.944], [-2.558, 7.955, -12.829], [0.536, 5.91, -12.876], [-1.956, 2.706, -12.805], [3.184, 6.488, -12.516], [0.021, 8.469, -12.479], [-2.873, 10.601, -12.485], [-5.187, 7.528, -12.464], [-2.059, 5.349, -12.458], [0.812, 3.122, -11.469], [2.174, 5.236, -10.194], [-4.534, 9.914, -9.946], [-1.752, 2.873, -9.677], [-0.475, 5.506, -9.406], [-2.326, 7.929, -9.314], [-7.01, 7.769, -9.059], [-0.503, 0.153, -8.611], [-4.569, 6.54, -8.448], [-4.505, 4.627, -6.684], [-2.264, 9.481, -6.847], [-4.521, 10.938, -6.6], [2.151, 3.243, -6.788], [0.025, 4.826, -6.71], [-2.132, 3.276, -6.789], [-4.501, 6.213, -4.5], [-2.25, 7.905, -4.5], [-4.501, 12.537, -4.5], [-6.751, 7.905, -4.5], [0.0, 6.213, -4.5], [2.25, 7.905, -4.5], [-4.501, 4.744, -2.25], [-2.25, 9.598, -2.25], [-4.501, 11.068, -2.25], [2.25, 3.273, -2.25], [0.0, 4.744, -2.25], [-2.25, 3.273, -2.25], [-4.501, 6.213, 0.0], [-2.25, 7.905, 0.0], [-4.501, 12.537, 0.0], [-6.751, 7.905, 0.0], [0.0, 6.213, 0.0], [2.25, 7.905, 0.0], [-4.501, 4.744, 2.25], [-2.25, 9.598, 2.25], [-4.501, 11.068, 2.25], [2.25, 3.273, 2.25], [0.0, 4.744, 2.25], [-2.25, 3.273, 2.25], [-4.501, 6.213, 4.5], [-2.25, 7.905, 4.5], [-4.501, 12.537, 4.5], [-6.751, 7.905, 4.5], [0.0, 6.213, 4.5], [2.25, 7.905, 4.5], [-4.48, 4.692, 6.654], [-2.328, 9.656, 6.736], [-4.587, 11.102, 6.812], [2.242, 3.196, 6.814], [0.042, 4.8, 6.746], [-2.183, 3.278, 6.751], [0.009, 6.639, 8.744], [-6.783, 7.536, 8.956], [-4.342, 6.064, 9.005], [-2.127, 1.772, 9.153], [-2.333, 8.189, 9.16], [-4.708, 12.196, 9.402], [-6.402, 9.847, 10.455], [-2.404, 4.399, 10.326], [-0.795, 10.101, 10.701], [0.197, 4.906, 10.757], [3.058, 5.687, 12.166], [-5.323, 6.717, 12.912], [-0.054, 7.795, 12.915], [0.672, 2.376, 13.017], [-3.101, 9.852, 13.235], [-2.403, 4.587, 13.323], [0.2, 5.075, 13.647], [-5.659, 9.402, 13.834], [-1.952, 1.998, 13.884], [-7.962, 6.08, 13.895], [-2.707, 7.243, 13.894], [-5.008, 4.084, 13.91], [2.905, 5.649, 15.922], [-0.092, 7.754, 15.974], [-5.356, 6.708, 15.979], [0.657, 2.463, 15.974], [-3.108, 9.865, 16.005], [-2.358, 4.587, 16.038], [0.274, 5.116, 16.489], [-5.727, 9.341, 16.545], [-1.982, 1.95, 16.566], [-7.975, 6.164, 16.574], [-2.726, 7.224, 16.568], [-4.98, 4.064, 16.582], [1.766, 4.07, 18.126], [-0.477, 0.899, 18.158], [-1.22, 6.172, 18.162], [-3.479, 3.002, 18.183], [-4.23, 8.28, 18.164], [-6.478, 5.122, 18.181], [-0.854, 3.539, 18.775], [1.402, 6.693, 18.771], [-3.856, 5.651, 18.787], [-1.607, 8.806, 18.768], [-6.844, 7.755, 18.769], [-4.607, 10.914, 18.749], [1.77, 4.068, 20.924], [-0.48, 0.906, 20.933], [-1.231, 6.177, 20.952], [-3.481, 3.011, 20.96], [-4.224, 8.276, 20.925], [-6.469, 5.116, 20.932], [-0.862, 3.534, 21.548], [1.399, 6.711, 21.55], [-3.853, 5.646, 21.575], [-1.596, 8.806, 21.538], [-6.85, 7.751, 21.548], [-4.602, 10.917, 21.508]]}}], "notes_on_the_results": {"notes": ["in cells 1 and 2 the two interfaces together are rich in the semiconductor's anions, as the search could choose among a face's endings and add atoms; a real contact with fewer to draw on could have another barrier", "at electron barriers under 0.14 eV the Fermi level is inside r²SCAN's own conduction band, whose electrons may hold the barrier up", "a negative interface energy may mean that the two crystals gain by reacting, or may come from where a free chemical potential was put in its range. The barrier is that of the arrangements found, and another search could give a different one", "the search could add or remove atoms at the chemical potentials given, as if from a reservoir, and the interface energy includes what that gained; had the two crystals been their only source, with pure elements left over or the alloy's proportions shifted, the same cells would give 0.65 J/m², or less if those elements reacted in turn"]}, "run_times": ["structure search with the learned potential PET-MAD, 5 runs (84 to 131 atoms): 290 to 710 s each on 16 vCPUs (AMD EPYC, Intel Xeon).", "r²SCAN relaxation in our DFT code, 2 runs (88 to 131 atoms): 140 to 291 s each on 16 vCPUs (AMD EPYC).", "r²SCAN single point in our DFT code (88 atoms): 591 s on 16 vCPUs (AMD EPYC).", "r²SCAN single point in our DFT code (131 atoms): 257 s on 16 vCPUs (AMD EPYC)."]}